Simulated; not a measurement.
{"formula": "CaYbNi4Ge2", "space_group": "P-6m2", "property": "electric field gradients and quadrupole couplings", "method": {"name": "r²SCAN", "program": "our DFT code", "known_error": "In our tests on 74 crystals, 83 quadrupole couplings of various elements lay typically 10% from the measured ones, and within 25% four times in five, though small ones can be far off."}, "notes": ["The gradients are for atoms at rest. Vzz is the tensor's principal value of largest size. A coupling is the size of eQVzz/h, for the isotope's tabulated quadrupole moment Q (Stone, IAEA, INDC(NDS)-0833, 2021). A site's number counts its element's sites in the structure's order.", "Spin–orbit coupling is left out, which can move the gradients at and beside Yb. In our tests it moved some heavy elements' by next to nothing, and Bi's in Bi₂Se₃ by over half.", "The remaining notes are on the crystal's structure and ground state.", "r²SCAN binds trivalent Yb too weakly, by about 0.6 eV for each Yb atom beyond its usual error, and divalent YbCl₂ by 0.4, in our tests against measurement. It also puts Yb's filled 4f levels too high, which narrows the gap of a compound of divalent Yb or closes it."], "caution": "Some of these results are doubtful; see the notes after them.", "values": {"sites": {"Ca": {"Vzz_1e21_V_per_m2": -3.34, "asymmetry": 0.0, "Vzz_axis": "along c (towards a neighbouring Ni)", "isotope": "43Ca", "quadrupole_coupling_size_MHz": 3.29, "highest_NQR_line_MHz": 0.705}, "Yb": {"Vzz_1e21_V_per_m2": null}, "Ni1": {"Vzz_1e21_V_per_m2": 2.78, "asymmetry": 0.0, "isotope": "61Ni", "quadrupole_coupling_size_MHz": 10.9, "highest_NQR_line_MHz": 5.45}, "Ni2": {"Vzz_1e21_V_per_m2": 3.27, "asymmetry": 0.0, "isotope": "61Ni", "quadrupole_coupling_size_MHz": 12.8, "highest_NQR_line_MHz": 6.41}, "Ge": {"Vzz_1e21_V_per_m2": 13.1, "asymmetry": 0.0, "isotope": "73Ge", "quadrupole_coupling_size_MHz": 62.0, "highest_NQR_line_MHz": 10.3}}}, "structure": {"cell": {"a": 4.044, "c": 9.582}, "sites": [["Ca", "1a", 0, 0, 0], ["Yb", "1d", "1/3", "2/3", 0.5], ["Ni", "2g", 0, 0, 0.2983], ["Ni", "2h", "1/3", "2/3", 0.2126], ["Ge", "2i", "2/3", "1/3", 0.2546]], "relaxed_in": "r²SCAN", "starting_structure": "a calculated one from the Open Quantum Materials Database"}, "ground_state": {"method": "r²SCAN", "program": "our DFT code", "energy_above_hull_meV_per_atom": 32, "magnetic_order": "none", "kind_of_order_is_decided_in_this_method": false}, "notes_on_the_results": {"notes": ["In 10²¹ V/m², Vzz comes out as −16.5 (asymmetry 0.00) at Yb. That isn't given as a value, since the f shell may be partly filled, and this calculation can't be relied on for which of its orbitals are filled.", "The gradient at Ni1 and Ni2 is less sure than the known error says. In our repeats of gradients over 0.3 × 10²¹ V/m² that passed our other checks, our DFT code's and VASP's sizes differed by over a quarter at 17 of 48 sites of Ni and 12 of 44 of Ir, against 4% of all others.", "At Ni1, Ni2 and Ge, a coarser mesh of k-points may change the gradient by up to a quarter, or by 0.04 × 10²¹ V/m² where it is small.", "The remaining notes are on the crystal's structure and ground state.", "The magnetic order is undecided, since the lowest states are too close to rank with confidence.", "Spin–orbit coupling takes the ground state's density of states at the Fermi level from 0.76 to 1.40 per eV per atom. So large a change may come from a sharp peak, and is then unreliable."]}, "run_times": {"this_property": ["Our DFT code, r²SCAN single point with electric field gradients (8 atoms, 3,600 k-points): 2.5 min on 16 vCPUs (Intel Xeon).", "Our DFT code, r²SCAN single point with electric field gradients (8 atoms, 1,792 k-points): 45 s on 4 vCPUs (AMD EPYC).", "Together these used 44 vCPU-minutes."]}}